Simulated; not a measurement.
{"formula": "LaRu4Sb12", "space_group": "Im-3", "property": "relaxed structure and ground state", "method": {"name": "PBE0", "program": "dft", "in_general": "The crystal is relaxed with density functional theory in a plane-wave PAW code, using PBE0, a hybrid functional with a quarter of exact exchange, with spin. DFT starts from a learned potential's guess (PET-MAD or PET-OMat) where that lies near the starting structure, and from the starting structure too where the guess goes far. A few collinear magnetic orders are tried wherever a moment survives, and the relaxation keeps the starting symmetry unless such an order lowers it. All this is at 0 K, for perfectly ordered crystals, without zero-point energy, spin–orbit coupling, a Hubbard U or long-range dispersion forces. Here r²SCAN relaxes each crystal first and searches its magnetic orders. PBE0 then relaxes it again on a coarser k-mesh, and its energy is corrected to the usual mesh by the change that r²SCAN shows between the two. In HSE06, where we tested it, that leaves an error of about 2 meV per atom in an insulator, and up to 20 in a metal. Where both functionals give a crystal no moments and a gap of over 0.15 eV, and r²SCAN shows that the coarser mesh displaces its structure, that is corrected in the same way."}, "notes": ["PBE0 began from r²SCAN's result, and ran on a coarser k-mesh. Its energy is corrected to the usual mesh by the change that r²SCAN shows between the two, which in a metal leaves it uncertain by 5 to 20 meV per atom."], "values": {"volume_Å3_per_atom": 23.41, "density_g_per_cm3": 8.36, "formation_energy_eV_per_atom": -0.526, "band_gap_eV": 0.0, "magnetic_order": "none"}, "structure": {"cell": {"a": 9.267}, "sites": [["La", "2a", 0, 0, 0], ["Ru", "8c", 0.25, 0.25, 0.25], ["Sb", "24g", 0, 0.1584, 0.3424]], "relaxed_in": "PBE0", "starting_structure": "a calculated one from the Materials Project", "before_relaxation": {"space_group": "Im-3", "cell": {"a": 9.337}, "sites": [["La", "2a", 0, 0, 0], ["Ru", "8c", 0.25, 0.25, 0.25], ["Sb", "24g", 0, 0.1586, 0.3412]]}}, "notes_on_the_results": {"notes": ["Relaxed LaRu₄Sb₁₂: space group Im-3, 17 atoms in the primitive cell, 23.41 Å³ per atom, 8.36 g/cm³", "Neighbours: La has 12 Sb at 3.50 Å. Ru has 6 Sb at 2.61 Å [octahedron, angles 84 to 96°]. Sb has 2 Ru at 2.61 Å (125° apart), 2 Sb at 2.92 and 2.94 Å and 1 La at 3.50 Å [4 more Sb at 3.49 Å].", "Formation energy: −0.526 eV per atom, from double hcp La (space group P6_3/mmc), hcp Ru (space group P6_3/mmc) and rhombohedral Sb (space group R-3m).", "Magnetism: no moments. No lower state with moments came from a search in r²SCAN, or from a start with high spins in PBE0.", "r²SCAN had relaxed the crystal to 23.94 Å³ per atom.", "Band gap (PBE0): none, so it is a metal."]}, "run_times": {"this_calculation": ["r²SCAN single point, 6 runs (17 atoms): from 13 s (5×5×5 k-mesh, light settings) to 25 s (6×6×6 k-mesh) on 4 vCPUs, summing to 1.7 min.", "r²SCAN relaxation (17 atoms, 5×5×5 k-mesh, 5 steps): 12 s on 16 vCPUs (AMD EPYC).", "PBE0 single point, 3 runs (17 atoms, 3×3×3 k-mesh): from 2.1 min to 5.3 min (spin-polarised) on 16 vCPUs, summing to 12 min.", "PBE0 relaxation (17 atoms, 3×3×3 k-mesh, 5 steps): 7.1 min on 16 vCPUs (AMD EPYC).", "Together these used 5.3 vCPU-hours."]}}